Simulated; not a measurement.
{"material": "amorphous Si₀.₈Ga₀.₂O₁.₉ on InAs", "family": "amorphous insulators on silicon, germanium and other cubic channels", "design": {"channel": "InAs", "host": "Si", "guest": "Ga", "share": 0.2, "nitrogen": 0}, "what": "one periodic stack of amorphous Si₀.₈Ga₀.₂O₁.₉ and InAs(001), with two interfaces", "formula": "Ga12In48As40O126Si48", "method": "A stack is periodic, with two abrupt interfaces on InAs(001), and has no native oxide, interlayer, hydrogen or fixed charge. Both of the channel's faces end in In. The insulator has just enough extra anions to take the electrons of the faces' cut bonds. The insulator was melted and quenched between the faces by the learned potential PET-MAD, with every mass set to 25 u, under restraints that keep the channel whole, its back bonds free of anions, the anions apart and the film unpolarised. Then r²SCAN relaxed it for up to about eight steps at one k-point, with the channel's inner planes held, and lined up the two sides by the potentials at their atoms. The insulator's edges are medians over 6 cells of the glass alone, which PET-MAD quenched and r²SCAN relaxed. They are from PBE0 with 1/ε∞ of exact exchange, in one snapshot of PET-MAD's zero-point and 300 K vibrations. The channel's edges are HSE06's at r²SCAN's lattice, with the valence edge raised as spin–orbit coupling raises r²SCAN's. The code is our DFT code, but for the channel's lattice and spin–orbit shift and the glass's ε∞, which are VASP's.", "check_against_measurements": {"summary": "This method failed its check, against internal photoemission from one group on 12 channels and photoemission from seven groups on silicon. Between channels, a change in the insulator's conduction edge over the channel's valence edge was 0.68 eV off (root mean square), where 0.5 was allowed and predicting no change gives 0.70. A change of insulator was 0.69 eV off for electrons, against 0.64, and 0.87 for holes, against 0.92. Without silica, both were about twice as far off as predicting no change. Against internal photoemission, the conduction edges of insulators other than silica lay 0.5 eV too low on silicon, on average, and 0.5 eV too high on germanium. Barriers for holes were 0.7 eV too high on average, and Al₂O₃'s and HfO₂'s on silicon 0.9 to 2.3 eV too high. Nine of the alloy channels weren't compared, SiGe among them. The channel's gap, which the barrier for electrons subtracts, is unchecked, as are the density, the permittivity and the bonds.", "properties": {}}, "caveats": ["The potential feels no long-range field, and it sets where the ions near the interface end up, and so the interface's dipole. Melting eight pairs again in r²SCAN moved their mean barriers by up to 0.7 eV, and the standard errors leave that out.", "A stack has a gap if r²SCAN gives it over 0.3 eV at its one k-point. The others are averaged in, and the mean is unsound if they are the majority.", "By our own rule, a cell is partly crystallised if its cations' strongest Bragg peak is over half a perfect crystal's. Glassy ones have 0.15 to 0.4 of it, and some lie between.", "The hybrid's gaps of these glasses can miss those of real films by about 2 eV either way. Silica's is 9.9 eV against a measured 8.9 (Afanas'ev and Stesmans, 2000)."], "this_stack": {"electron_barrier_ev": 4.754, "hole_barrier_ev": 3.231, "r2scan_gap_at_one_k_point_ev": 0.818}, "mean_of_all_stacks": {"electron_barrier_ev": 4.31, "hole_barrier_ev": 3.673, "percent_with_a_gap": 90.0}, "partly_crystallised": false, "strongest_bragg_peak_of_the_cations": 0.186, "mean_atom_of_the_channel_faces": {"bonds_to_insulator_anions": 2.188, "bonds_to_insulator_cations": 0.125, "bonds_along_the_face": 0.0, "share_with_under_four_bonds": 0.062}, "largest_force_left_ev_angstrom": 0.096, "quench_ps": 13.8, "structure_from_learned_potential": {"lattice_angstrom": [[12.219, 0.0, 0.0], [0.0, 12.219, 0.0], [0.0, 0.0, 34.426]], "sites_fractional": [["In", 0.0219, 0.0008, 0.4298], ["In", 0.243, 0.2493, 0.4277], ["In", 0.9659, 0.4927, 0.461], ["In", 0.3009, 0.7677, 0.4398], ["In", 0.4949, 0.9873, 0.439], ["In", 0.7497, 0.2526, 0.4282], ["In", 0.4648, 0.4638, 0.4523], ["In", 0.7013, 0.7178, 0.4435], ["As", 0.1049, 0.3926, 0.4031], ["As", 0.3801, 0.1208, 0.3936], ["As", 0.1376, 0.8591, 0.3944], ["As", 0.38, 0.6059, 0.4004], ["As", 0.6086, 0.383, 0.399], ["As", 0.8771, 0.1194, 0.3925], ["As", 0.6254, 0.8673, 0.3966], ["As", 0.8661, 0.6169, 0.4052], ["In", 0.0031, 0.2566, 0.3541], ["In", 0.2481, 0.9975, 0.3525], ["In", 0.9945, 0.7425, 0.3559], ["In", 0.2433, 0.4992, 0.3557], ["In", 0.4998, 0.2502, 0.3525], ["In", 0.7455, 0.9932, 0.3527], ["In", 0.4967, 0.7425, 0.3546], ["In", 0.7498, 0.5002, 0.3551], ["As", 0.125, 0.125, 0.3106], ["As", 0.375, 0.375, 0.3106], ["As", 0.125, 0.625, 0.3106], ["As", 0.375, 0.875, 0.3106], ["As", 0.625, 0.125, 0.3106], ["As", 0.875, 0.375, 0.3106], ["As", 0.625, 0.625, 0.3106], ["As", 0.875, 0.875, 0.3106], ["In", 0.0, 0.0, 0.2662], ["In", 0.25, 0.25, 0.2662], ["In", 0.0, 0.5, 0.2662], ["In", 0.25, 0.75, 0.2662], ["In", 0.5, 0.0, 0.2662], ["In", 0.75, 0.25, 0.2662], ["In", 0.5, 0.5, 0.2662], ["In", 0.75, 0.75, 0.2662], ["As", 0.125, 0.375, 0.2218], ["As", 0.375, 0.125, 0.2218], ["As", 0.125, 0.875, 0.2218], ["As", 0.375, 0.625, 0.2218], ["As", 0.625, 0.375, 0.2218], ["As", 0.875, 0.125, 0.2218], ["As", 0.625, 0.875, 0.2218], ["As", 0.875, 0.625, 0.2218], ["In", 0.0, 0.25, 0.1775], ["In", 0.25, 0.0, 0.1775], ["In", 0.0, 0.75, 0.1775], ["In", 0.25, 0.5, 0.1775], ["In", 0.5, 0.25, 0.1775], ["In", 0.75, 0.0, 0.1775], ["In", 0.5, 0.75, 0.1775], ["In", 0.75, 0.5, 0.1775], ["As", 0.125, 0.125, 0.1331], ["As", 0.375, 0.375, 0.1331], ["As", 0.125, 0.625, 0.1331], ["As", 0.375, 0.875, 0.1331], ["As", 0.625, 0.125, 0.1331], ["As", 0.875, 0.375, 0.1331], ["As", 0.625, 0.625, 0.1331], ["As", 0.875, 0.875, 0.1331], ["In", 0.9981, 0.9992, 0.0893], ["In", 0.2541, 0.2502, 0.0915], ["In", 0.9951, 0.5058, 0.0898], ["In", 0.2493, 0.7533, 0.0897], ["In", 0.4984, 0.0048, 0.0887], ["In", 0.7555, 0.2442, 0.0903], ["In", 0.5057, 0.497, 0.0912], ["In", 0.7523, 0.7506, 0.0862], ["As", 0.1352, 0.3845, 0.0497], ["As", 0.3929, 0.1519, 0.0467], ["As", 0.1336, 0.8884, 0.043], ["As", 0.3842, 0.6277, 0.05], ["As", 0.6403, 0.3806, 0.0485], ["As", 0.8746, 0.121, 0.0439], ["As", 0.6275, 0.8871, 0.0436], ["As", 0.8718, 0.6146, 0.0396], ["In", 0.0169, 0.2494, 0.0112], ["In", 0.2527, 0.0414, 0.0065], ["In", 0.0363, 0.7214, 0.0109], ["In", 0.2725, 0.4985, 0.0074], ["In", 0.5237, 0.2769, 0.9967], ["In", 0.7306, 0.0215, 0.996], ["In", 0.5059, 0.7486, 0.0054], ["In", 0.7691, 0.4495, 0.9922], ["O", 0.9796, 0.1454, 0.7028], ["Ga", 0.3999, 0.6371, 0.7243], ["O", 0.7136, 0.9324, 0.8925], ["Si", 0.5174, 0.5074, 0.885], ["O", 0.0529, 0.8024, 0.5321], ["O", 0.8486, 0.9985, 0.7364], ["O", 0.2004, 0.4693, 0.5679], ["Ga", 0.6162, 0.293, 0.8528], ["O", 0.5551, 0.5697, 0.9245], ["O", 0.8792, 0.1599, 0.5127], ["Si", 0.1357, 0.657, 0.8556], ["Si", 0.7984, 0.6057, 0.6838], ["O", 0.3736, 0.0204, 0.9679], ["Si", 0.2231, 0.8567, 0.7494], ["Si", 0.5315, 0.7193, 0.8341], ["O", 0.4824, 0.0332, 0.5932], ["O", 0.8194, 0.7471, 0.7613], ["O", 0.7719, 0.5591, 0.9441], ["Si", 0.4006, 0.1664, 0.8269], ["O", 0.7017, 0.2531, 0.4908], ["O", 0.1905, 0.7318, 0.4815], ["O", 0.2395, 0.6696, 0.8276], ["O", 0.3885, 0.8876, 0.4634], ["Si", 0.1524, 0.6689, 0.6208], ["O", 0.3278, 0.9193, 0.9044], ["O", 0.0762, 0.5423, 0.8446], ["O", 0.8824, 0.3912, 0.8996], ["O", 0.6137, 0.0755, 0.4677], ["Si", 0.6342, 0.7428, 0.6519], ["O", 0.0048, 0.5324, 0.5195], ["O", 0.2125, 0.444, 0.7106], ["O", 0.8669, 0.6209, 0.6426], ["Si", 0.7598, 0.0238, 0.7702], ["O", 0.507, 0.0005, 0.7273], ["O", 0.7242, 0.7159, 0.6861], ["O", 0.8462, 0.6592, 0.5631], ["Si", 0.7759, 0.111, 0.6239], ["O", 0.8145, 0.0692, 0.6657], ["Si", 0.928, 0.6865, 0.7459], ["Ga", 0.4884, 0.5161, 0.648], ["Si", 0.8449, 0.9159, 0.5755], ["O", 0.8662, 0.6409, 0.8725], ["Si", 0.2546, 0.4807, 0.6689], ["Ga", 0.9103, 0.2749, 0.7063], ["O", 0.3724, 0.545, 0.6821], ["Si", 0.4086, 0.0362, 0.7545], ["O", 0.8146, 0.0647, 0.8106], ["O", 0.4878, 0.2603, 0.8321], ["Si", 0.4044, 0.9129, 0.9432], ["O", 0.6347, 0.1456, 0.9703], ["O", 0.2667, 0.7298, 0.7542], ["O", 0.2568, 0.2824, 0.9223], ["O", 0.3289, 0.1359, 0.7397], ["Si", 0.3525, 0.7441, 0.5665], ["Si", 0.9637, 0.0588, 0.5182], ["Si", 0.6913, 0.2279, 0.9368], ["O", 0.714, 0.2923, 0.8099], ["O", 0.5707, 0.3836, 0.6617], ["O", 0.4116, 0.6647, 0.5339], ["O", 0.0054, 0.7587, 0.7182], ["Si", 0.0647, 0.8343, 0.6856], ["O", 0.4515, 0.8007, 0.5881], ["O", 0.6499, 0.1503, 0.6237], ["O", 0.3276, 0.9304, 0.7582], ["O", 0.1611, 0.6414, 0.9812], ["O", 0.5354, 0.9207, 0.9329], ["O", 0.6266, 0.6354, 0.9912], ["O", 0.4925, 0.2267, 0.5016], ["Ga", 0.4563, 0.9131, 0.6214], ["Si", 0.9137, 0.0819, 0.8408], ["O", 0.1581, 0.2682, 0.7476], ["Si", 0.1266, 0.982, 0.8095], ["O", 0.1012, 0.7701, 0.646], ["Ga", 0.5846, 0.3595, 0.6053], ["O", 0.2299, 0.4822, 0.9448], ["O", 0.9389, 0.9912, 0.5571], ["O", 0.8849, 0.0512, 0.8853], ["O", 0.8362, 0.8147, 0.8311], ["O", 0.9917, 0.6352, 0.7827], ["O", 0.4887, 0.7481, 0.7214], ["O", 0.3897, 0.8, 0.9671], ["O", 0.6561, 0.3454, 0.9573], ["Si", 0.3283, 0.6767, 0.7935], ["Si", 0.3268, 0.3917, 0.9317], ["O", 0.3698, 0.911, 0.663], ["Si", 0.1399, 0.5854, 0.9382], ["O", 0.3424, 0.3396, 0.4691], ["Si", 0.6158, 0.8526, 0.9045], ["Si", 0.918, 0.3039, 0.9315], ["Si", 0.017, 0.5172, 0.8028], ["O", 0.3311, 0.306, 0.5477], ["O", 0.7692, 0.9997, 0.5985], ["O", 0.8729, 0.3437, 0.4673], ["O", 0.8012, 0.698, 0.4913], ["O", 0.6134, 0.4312, 0.8704], ["O", 0.8851, 0.5895, 0.7181], ["O", 0.4039, 0.4395, 0.898], ["O", 0.8362, 0.9664, 0.9559], ["Si", 0.1733, 0.8265, 0.5133], ["O", 0.0091, 0.9975, 0.8288], ["O", 0.3681, 0.1097, 0.8685], ["O", 0.9097, 0.8397, 0.9017], ["O", 0.7173, 0.5039, 0.6885], ["O", 0.0065, 0.3839, 0.7103], ["O", 0.2943, 0.1463, 0.4994], ["O", 0.0388, 0.2504, 0.925], ["Si", 0.1587, 0.1956, 0.9322], ["O", 0.7278, 0.3952, 0.6042], ["O", 0.1805, 0.9498, 0.4945], ["O", 0.6718, 0.7507, 0.9279], ["Si", 0.232, 0.1791, 0.7682], ["O", 0.8437, 0.2706, 0.7574], ["O", 0.5083, 0.25, 0.5854], ["O", 0.9205, 0.3604, 0.976], ["Si", 0.6055, 0.1603, 0.5029], ["O", 0.8349, 0.3504, 0.5433], ["O", 0.4266, 0.7553, 0.8087], ["Ga", 0.4752, 0.8803, 0.6982], ["O", 0.2694, 0.8283, 0.5454], ["O", 0.9463, 0.2102, 0.8388], ["O", 0.1493, 0.0818, 0.7804], ["O", 0.6445, 0.3353, 0.7338], ["O", 0.708, 0.7381, 0.6121], ["O", 0.6487, 0.2069, 0.8941], ["O", 0.0548, 0.627, 0.59], ["O", 0.9003, 0.8235, 0.6046], ["O", 0.2163, 0.9726, 0.8437], ["O", 0.9546, 0.4012, 0.6005], ["Si", 0.5641, 0.131, 0.5875], ["O", 0.4682, 0.4634, 0.5987], ["O", 0.2686, 0.6858, 0.5987], ["O", 0.1812, 0.6495, 0.9003], ["O", 0.7683, 0.8497, 0.5444], ["Si", 0.1163, 0.3875, 0.7353], ["Si", 0.7515, 0.7213, 0.5335], ["Si", 0.6821, 0.3769, 0.6898], ["Si", 0.2759, 0.0223, 0.8812], ["Si", 0.5272, 0.6286, 0.5132], ["O", 0.1753, 0.8755, 0.7069], ["Si", 0.9099, 0.0362, 0.6961], ["O", 0.1496, 0.1643, 0.9792], ["O", 0.6969, 0.9117, 0.7816], ["O", 0.3787, 0.5713, 0.7715], ["O", 0.6805, 0.1269, 0.7581], ["Ga", 0.874, 0.309, 0.8106], ["O", 0.132, 0.8721, 0.7834], ["O", 0.1032, 0.4545, 0.7756], ["O", 0.4461, 0.0702, 0.7983], ["O", 0.0134, 0.5568, 0.9369], ["O", 0.5826, 0.8639, 0.6562], ["O", 0.4951, 0.6022, 0.853], ["O", 0.5463, 0.8086, 0.8684], ["O", 0.8486, 0.2093, 0.6041], ["Si", 0.8288, 0.2778, 0.5057], ["O", 0.6321, 0.1168, 0.5459], ["Ga", 0.0586, 0.4707, 0.5729], ["O", 0.5478, 0.6463, 0.6495], ["Si", 0.1802, 0.0814, 0.494], ["Ga", 0.8891, 0.5376, 0.9073], ["O", 0.3883, 0.3786, 0.974], ["O", 0.1836, 0.086, 0.9081], ["O", 0.8242, 0.2112, 0.938], ["O", 0.6324, 0.668, 0.5399], ["O", 0.2919, 0.3888, 0.6391], ["Ga", 0.3232, 0.4043, 0.5865], ["O", 0.1413, 0.1193, 0.45], ["O", 0.6464, 0.7179, 0.8101], ["O", 0.9506, 0.9803, 0.4816], ["Si", 0.3655, 0.2591, 0.5076], ["Si", 0.8412, 0.3385, 0.5908], ["O", 0.5514, 0.6774, 0.4694], ["Ga", 0.9985, 0.6708, 0.5409], ["O", 0.5184, 0.4967, 0.5065], ["O", 0.9077, 0.4494, 0.8111], ["Si", 0.7098, 0.2548, 0.7631], ["Si", 0.8367, 0.949, 0.9097], ["O", 0.7845, 0.3008, 0.6784], ["O", 0.0839, 0.1178, 0.5237], ["O", 0.1705, 0.5705, 0.6517], ["Si", 0.7475, 0.7959, 0.7963], ["O", 0.2897, 0.2201, 0.8083], ["Si", 0.6562, 0.6295, 0.9456], ["Si", 0.915, 0.7605, 0.8637], ["O", 0.9835, 0.9369, 0.6783], ["O", 0.0455, 0.7536, 0.8532], ["Si", 0.8359, 0.7079, 0.6092]]}, "structure_after_r2scan": {"lattice_angstrom": [[12.219, 0.0, 0.0], [0.0, 12.219, 0.0], [0.0, 0.0, 34.426]], "sites_fractional": [["In", 0.0189, 0.9913, 0.4292], ["In", 0.2366, 0.2449, 0.4287], ["In", 0.9534, 0.4829, 0.4637], ["In", 0.3171, 0.7637, 0.4443], ["In", 0.4979, 0.9938, 0.4381], ["In", 0.731, 0.2223, 0.4341], ["In", 0.4578, 0.4504, 0.4525], ["In", 0.6952, 0.7146, 0.4445], ["As", 0.1016, 0.3918, 0.4042], ["As", 0.376, 0.121, 0.3934], ["As", 0.1411, 0.8501, 0.3962], ["As", 0.3832, 0.6028, 0.4012], ["As", 0.61, 0.371, 0.4023], ["As", 0.876, 0.118, 0.3939], ["As", 0.6271, 0.8686, 0.3972], ["As", 0.8619, 0.6128, 0.4065], ["In", 0.0009, 0.2558, 0.3552], ["In", 0.2433, 0.9927, 0.3536], ["In", 0.9935, 0.7412, 0.3571], ["In", 0.2418, 0.4986, 0.3569], ["In", 0.4988, 0.2496, 0.353], ["In", 0.7472, 0.9946, 0.3528], ["In", 0.4968, 0.7426, 0.3553], ["In", 0.7463, 0.4947, 0.3569], ["As", 0.125, 0.125, 0.3106], ["As", 0.375, 0.375, 0.3106], ["As", 0.125, 0.625, 0.3106], ["As", 0.375, 0.875, 0.3106], ["As", 0.625, 0.125, 0.3106], ["As", 0.875, 0.375, 0.3106], ["As", 0.625, 0.625, 0.3106], ["As", 0.875, 0.875, 0.3106], ["In", 0.0, 0.0, 0.2662], ["In", 0.25, 0.25, 0.2662], ["In", 0.0, 0.5, 0.2662], ["In", 0.25, 0.75, 0.2662], ["In", 0.5, 0.0, 0.2662], ["In", 0.75, 0.25, 0.2662], ["In", 0.5, 0.5, 0.2662], ["In", 0.75, 0.75, 0.2662], ["As", 0.125, 0.375, 0.2218], ["As", 0.375, 0.125, 0.2218], ["As", 0.125, 0.875, 0.2218], ["As", 0.375, 0.625, 0.2218], ["As", 0.625, 0.375, 0.2218], ["As", 0.875, 0.125, 0.2218], ["As", 0.625, 0.875, 0.2218], ["As", 0.875, 0.625, 0.2218], ["In", 0.0, 0.25, 0.1775], ["In", 0.25, 0.0, 0.1775], ["In", 0.0, 0.75, 0.1775], ["In", 0.25, 0.5, 0.1775], ["In", 0.5, 0.25, 0.1775], ["In", 0.75, 0.0, 0.1775], ["In", 0.5, 0.75, 0.1775], ["In", 0.75, 0.5, 0.1775], ["As", 0.125, 0.125, 0.1331], ["As", 0.375, 0.375, 0.1331], ["As", 0.125, 0.625, 0.1331], ["As", 0.375, 0.875, 0.1331], ["As", 0.625, 0.125, 0.1331], ["As", 0.875, 0.375, 0.1331], ["As", 0.625, 0.625, 0.1331], ["As", 0.875, 0.875, 0.1331], ["In", 0.9973, 0.9998, 0.0887], ["In", 0.2511, 0.2526, 0.0907], ["In", 0.9927, 0.5077, 0.089], ["In", 0.2454, 0.7561, 0.0892], ["In", 0.4976, 0.005, 0.0882], ["In", 0.7535, 0.2462, 0.0898], ["In", 0.5027, 0.4995, 0.0907], ["In", 0.7506, 0.7504, 0.0857], ["As", 0.1297, 0.384, 0.0482], ["As", 0.3891, 0.1508, 0.0459], ["As", 0.129, 0.8875, 0.0413], ["As", 0.3781, 0.6281, 0.0493], ["As", 0.6318, 0.3775, 0.0479], ["As", 0.8708, 0.1206, 0.0433], ["As", 0.6239, 0.8851, 0.0427], ["As", 0.8638, 0.6119, 0.0387], ["In", 0.0102, 0.2497, 0.0093], ["In", 0.2474, 0.0411, 0.0056], ["In", 0.0259, 0.7217, 0.0093], ["In", 0.2652, 0.4999, 0.0062], ["In", 0.5139, 0.2738, 0.9954], ["In", 0.7266, 0.0208, 0.9954], ["In", 0.4981, 0.749, 0.0042], ["In", 0.7568, 0.4469, 0.991], ["O", 0.9715, 0.1407, 0.7023], ["Ga", 0.3927, 0.6281, 0.7264], ["O", 0.7074, 0.9318, 0.8938], ["Si", 0.5081, 0.5049, 0.8849], ["O", 0.0419, 0.7894, 0.5284], ["O", 0.8433, 0.9963, 0.7382], ["O", 0.1905, 0.4587, 0.5697], ["Ga", 0.6036, 0.2889, 0.8526], ["O", 0.5448, 0.5681, 0.9244], ["O", 0.8615, 0.1483, 0.5131], ["Si", 0.1255, 0.6552, 0.8555], ["Si", 0.7885, 0.5989, 0.6845], ["O", 0.3652, 0.022, 0.9658], ["Si", 0.2163, 0.8497, 0.7497], ["Si", 0.5257, 0.7155, 0.8334], ["O", 0.4676, 0.0308, 0.5979], ["O", 0.8172, 0.741, 0.7625], ["O", 0.7616, 0.557, 0.9431], ["Si", 0.3921, 0.1604, 0.8264], ["O", 0.6902, 0.2605, 0.4997], ["O", 0.19, 0.7268, 0.4795], ["O", 0.231, 0.6684, 0.8283], ["O", 0.3859, 0.9012, 0.4635], ["Si", 0.1451, 0.666, 0.6213], ["O", 0.3161, 0.9168, 0.9034], ["O", 0.0681, 0.539, 0.8453], ["O", 0.8733, 0.3883, 0.8985], ["O", 0.6219, 0.0941, 0.4648], ["Si", 0.6255, 0.7348, 0.6519], ["O", 0.9975, 0.5225, 0.5216], ["O", 0.2001, 0.4523, 0.7133], ["O", 0.8577, 0.6139, 0.6433], ["Si", 0.7516, 0.0197, 0.7711], ["O", 0.5038, 0.9884, 0.7287], ["O", 0.7143, 0.7089, 0.6865], ["O", 0.8373, 0.6503, 0.5641], ["Si", 0.7702, 0.1027, 0.6249], ["O", 0.804, 0.0604, 0.6671], ["Si", 0.9225, 0.6776, 0.7459], ["Ga", 0.4816, 0.5072, 0.6494], ["Si", 0.8407, 0.9075, 0.5755], ["O", 0.8565, 0.637, 0.8716], ["Si", 0.246, 0.478, 0.671], ["Ga", 0.9031, 0.2699, 0.7079], ["O", 0.3662, 0.5383, 0.6834], ["Si", 0.4045, 0.0263, 0.7552], ["O", 0.8025, 0.0607, 0.8121], ["O", 0.4774, 0.257, 0.8301], ["Si", 0.3945, 0.9128, 0.9417], ["O", 0.6269, 0.142, 0.9699], ["O", 0.2606, 0.7228, 0.7543], ["O", 0.2459, 0.2816, 0.921], ["O", 0.3269, 0.1256, 0.739], ["Si", 0.3416, 0.7423, 0.5662], ["Si", 0.9512, 0.0506, 0.5169], ["Si", 0.6801, 0.2239, 0.9359], ["O", 0.7043, 0.2884, 0.8106], ["O", 0.5641, 0.3737, 0.662], ["O", 0.4015, 0.6646, 0.5329], ["O", 0.9975, 0.7487, 0.7171], ["Si", 0.0566, 0.8291, 0.686], ["O", 0.4396, 0.802, 0.587], ["O", 0.6439, 0.1404, 0.6234], ["O", 0.3217, 0.9217, 0.7586], ["O", 0.1521, 0.6394, 0.9808], ["O", 0.5247, 0.92, 0.931], ["O", 0.6175, 0.6324, 0.991], ["O", 0.4807, 0.214, 0.5012], ["Ga", 0.4449, 0.9055, 0.6239], ["Si", 0.9054, 0.0785, 0.8406], ["O", 0.1624, 0.2628, 0.7433], ["Si", 0.1179, 0.9798, 0.8076], ["O", 0.0938, 0.7682, 0.6459], ["Ga", 0.5772, 0.3511, 0.6059], ["O", 0.2193, 0.4809, 0.9437], ["O", 0.9351, 0.9791, 0.5555], ["O", 0.8822, 0.0452, 0.8853], ["O", 0.8254, 0.8132, 0.832], ["O", 0.9921, 0.6244, 0.7809], ["O", 0.4877, 0.7334, 0.7216], ["O", 0.3802, 0.8012, 0.9666], ["O", 0.6448, 0.3415, 0.9563], ["Si", 0.3204, 0.6716, 0.7944], ["Si", 0.316, 0.3906, 0.9307], ["O", 0.3612, 0.8943, 0.666], ["Si", 0.1294, 0.584, 0.9379], ["O", 0.3333, 0.3323, 0.4712], ["Si", 0.6081, 0.8517, 0.9039], ["Si", 0.907, 0.3008, 0.9307], ["Si", 0.01, 0.5091, 0.8037], ["O", 0.3247, 0.2963, 0.5502], ["O", 0.768, 0.9933, 0.5985], ["O", 0.8646, 0.3327, 0.4693], ["O", 0.7927, 0.6861, 0.4922], ["O", 0.6029, 0.4262, 0.8711], ["O", 0.8738, 0.5813, 0.7191], ["O", 0.3931, 0.439, 0.8971], ["O", 0.8338, 0.964, 0.9563], ["Si", 0.163, 0.8182, 0.5117], ["O", 0.9996, 0.9959, 0.8262], ["O", 0.3601, 0.1076, 0.8687], ["O", 0.9014, 0.8336, 0.9023], ["O", 0.7063, 0.4976, 0.6883], ["O", 0.9999, 0.3782, 0.7121], ["O", 0.2826, 0.1391, 0.5008], ["O", 0.0285, 0.2476, 0.9252], ["Si", 0.1495, 0.1939, 0.9314], ["O", 0.7206, 0.3862, 0.6029], ["O", 0.1674, 0.9423, 0.4931], ["O", 0.6608, 0.7502, 0.9286], ["Si", 0.2276, 0.171, 0.7659], ["O", 0.8354, 0.2659, 0.7586], ["O", 0.5098, 0.2421, 0.5822], ["O", 0.9082, 0.3573, 0.9751], ["Si", 0.5994, 0.1603, 0.5057], ["O", 0.8491, 0.342, 0.5462], ["O", 0.4195, 0.7509, 0.8084], ["Ga", 0.4707, 0.8676, 0.7002], ["O", 0.257, 0.8239, 0.5444], ["O", 0.9368, 0.207, 0.8391], ["O", 0.1404, 0.0759, 0.7767], ["O", 0.6364, 0.3301, 0.7346], ["O", 0.7014, 0.7343, 0.6125], ["O", 0.6345, 0.2013, 0.8937], ["O", 0.0469, 0.6218, 0.5913], ["O", 0.8954, 0.8147, 0.6043], ["O", 0.2072, 0.9752, 0.8421], ["O", 0.9477, 0.3977, 0.6062], ["Si", 0.5557, 0.12, 0.5882], ["O", 0.4572, 0.4516, 0.6006], ["O", 0.2591, 0.6826, 0.5979], ["O", 0.1692, 0.6507, 0.9004], ["O", 0.7632, 0.8417, 0.5444], ["Si", 0.1104, 0.3814, 0.7366], ["Si", 0.7441, 0.713, 0.5344], ["Si", 0.6746, 0.3698, 0.6907], ["Si", 0.2658, 0.0211, 0.8803], ["Si", 0.5182, 0.6303, 0.5129], ["O", 0.1666, 0.8696, 0.7075], ["Si", 0.9018, 0.031, 0.6972], ["O", 0.1435, 0.1637, 0.9784], ["O", 0.69, 0.9058, 0.7809], ["O", 0.3698, 0.5638, 0.7736], ["O", 0.6722, 0.1222, 0.7585], ["Ga", 0.8637, 0.3071, 0.8118], ["O", 0.1251, 0.8663, 0.7834], ["O", 0.0946, 0.4352, 0.7793], ["O", 0.4392, 0.0621, 0.799], ["O", 0.0027, 0.5547, 0.937], ["O", 0.5736, 0.8555, 0.6565], ["O", 0.489, 0.5993, 0.8526], ["O", 0.5434, 0.8063, 0.867], ["O", 0.8438, 0.2018, 0.6063], ["Si", 0.8232, 0.2727, 0.509], ["O", 0.616, 0.0938, 0.5453], ["Ga", 0.0494, 0.4638, 0.5765], ["O", 0.5408, 0.6375, 0.6467], ["Si", 0.1699, 0.074, 0.4934], ["Ga", 0.8797, 0.5345, 0.9068], ["O", 0.3781, 0.3775, 0.973], ["O", 0.1733, 0.0843, 0.9072], ["O", 0.8132, 0.208, 0.9363], ["O", 0.6231, 0.6641, 0.5403], ["O", 0.2793, 0.3824, 0.642], ["Ga", 0.3116, 0.3942, 0.5893], ["O", 0.1372, 0.1122, 0.4488], ["O", 0.6394, 0.7117, 0.8088], ["O", 0.937, 0.9753, 0.4793], ["Si", 0.3553, 0.2501, 0.5096], ["Si", 0.8381, 0.3316, 0.5938], ["O", 0.5412, 0.6894, 0.4705], ["Ga", 0.9893, 0.6607, 0.5422], ["O", 0.513, 0.4993, 0.5046], ["O", 0.8969, 0.4477, 0.812], ["Si", 0.7016, 0.2499, 0.7641], ["Si", 0.8317, 0.9451, 0.9101], ["O", 0.7782, 0.296, 0.6791], ["O", 0.0702, 0.1122, 0.5212], ["O", 0.1661, 0.5689, 0.6522], ["Si", 0.741, 0.7909, 0.7962], ["O", 0.2805, 0.21, 0.807], ["Si", 0.6463, 0.6278, 0.9453], ["Si", 0.9051, 0.7569, 0.8637], ["O", 0.9746, 0.9312, 0.6794], ["O", 0.0347, 0.7509, 0.8519], ["Si", 0.828, 0.7011, 0.61]]}, "definitions": "The barrier for holes is the channel's valence edge less the insulator's, and that for electrons is the insulator's conduction edge less the channel's. By our own rule, the glass's valence edge passes over one filled level for every 20 anions, which in oxides usually puts it 0.2 to 0.7 eV under the highest, and with nitrogen can put it further. Its conduction edge passes over up to as many empty levels that are spread over fewer than ten atoms.", "run_times": ["r²SCAN and HSE06 on the channel's crystal in our DFT code (8 atoms): 52 s on 16 vCPUs (AMD EPYC).", "melt, quench and vibrations of the glass with PET-MAD, 6 runs (116 atoms): 928 to 2,333 s each on 4 vCPUs (AMD EPYC, Intel Xeon).", "r²SCAN relaxation of the glass in our DFT code, 6 runs (116 atoms): 116 to 770 s each on 16 vCPUs (AMD EPYC, Intel Xeon).", "levels of the glass in our DFT code, once with HSE06 and twice with dielectric-dependent PBE0, 6 runs (116 atoms): 387 to 1,150 s each on 16 vCPUs (AMD EPYC, Intel Xeon).", "melt and quench of the insulator on the channel with PET-MAD, 10 runs (274 atoms): 625 to 1,544 s each on 16 vCPUs (AMD EPYC, Intel Xeon).", "r²SCAN relaxation of the stack in our DFT code, 10 runs (274 atoms): 348 to 526 s each on 16 vCPUs (AMD EPYC, Intel Xeon)."]}